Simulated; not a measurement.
{"formula": "GaAl2N3", "space_group": "Cc", "property": "point defect", "of": {"defect": "Ga on Al's site", "site": ["Al", "4a", 0, 0.2512, 0.4998]}, "method": {"name": "r²SCAN supercell at one k-point, searched from several starting structures in PBEsol, corrected for its size, and set against HSE06's band edges", "program": "VASP 6.6.1, with our DFT code for the band edges and the permittivity, and pydefect 0.10.1 for the correction"}, "notes": ["N₂ is taken as no richer than at 1000 K and 1 bar, and all else is at 0 K.", "An electron that might trap itself beside it wasn't sought. Only the nearest neighbours are listed, so longer bonds may be left out. HSE06 often makes so wide a gap too narrow, by a few tenths of an eV or, in the widest, by over 2 eV, so levels may lie further from one edge or both than is given, and one just inside the true gap may be missed. The edges' error also passes into the formation energies of charged states, and of those with a shallow or localised carrier.", "The remaining notes are on the crystal's structure and ground state.", "The gap in r²SCAN is typically 20 to 30% too narrow, by our tests."], "caution": "Some of these results are doubtful; see the notes after them.", "values": {"host_band_gap_eV": 4.57, "stable_charges": [0], "transition_levels": [], "formation_energy_with_fermi_level_at_valence_band_top_eV": {"0": 0.05}, "formation_energy_with_fermi_level_in_mid_gap_eV": 0.05, "growth_for_these_energies": {"favours_the_defect": "most", "chemical_potentials_from_elements_at_0_K_eV": {"Ga": 0.0, "Al": -1.96}, "in_equilibrium_with": ["the phases into which the crystal would decompose, in its place", "solid AlN from the Materials Project", "solid GaN from the Materials Project"]}}, "structure": {"cell": {"a": 5.403, "b": 9.359, "c": 5.404, "beta": 109.48}, "sites": [["Ga", "4a", 0, 0.0844, 0], ["Al", "4a", 0, 0.2512, 0.4998], ["Al", "4a", 0.4993, 0.0831, 0.4998], ["N", "4a", 0.3692, 0.4123, 0.118], ["N", "4a", 0.3716, 0.245, 0.6281], ["N", "4a", 0.3837, 0.083, 0.1286]], "relaxed_in": "r²SCAN", "starting_structure": "a calculated one from the Alexandria database"}, "ground_state": {"method": "r²SCAN", "program": "our DFT code", "energy_above_hull_meV_per_atom": 18, "magnetic_order": "none"}, "notes_on_the_results": {"notes": ["Charges from +2 to −2 were calculated, in a supercell of 96 atoms whose images lie 10.8 Å apart. There, at one mean-value k-point, away from Γ, VASP relaxed 17 defect structures with PBEsol, and then, with r²SCAN, the best at each charge that the defect held. A relaxation stops, often at its first step in the second functional, once it is predicted to gain under 4 meV more in the first or 8 meV in the second, and that gain is counted. One that runs out of steps may have up to 50 meV left. The size correction (after Kumagai and Oba) uses a static permittivity of 8.5 to 8.6 by axis. Of two sites it is on the one that is lowest at a charge of 0, by 0.01 eV in PBEsol. Its other charges were started only there, and on another site its levels may differ.", "Aligned by the mean electrostatic potential, HSE06's valence-band top lies 0.64 eV below r²SCAN's, and its conduction-band bottom 0.06 eV above r²SCAN's, whose gap is 3.87 eV with the supercell's settings. Unless it is said below, a deep level stays put while those edges move, so its depth changes by that edge's shift.", "The defect is neutral at every Fermi level, with no level in the gap.", "At a charge of 0, it has 4 N at 1.94 Å, where Al had 4 N at 1.89 Å.", "These energies put the crystal 18 meV per atom above its competing phases of other formulas, which is within the functional's error, so it is taken as level with them, which narrows the chemical potentials' range or fixes them.", "With the Fermi level at the valence-band top, the formation energy is 1.94 eV at a charge of +2. By these runs that charge is never stable, and in a larger cell the defect may not keep it.", "The remaining notes are on the crystal's structure and ground state.", "Another structure of this formula, one from the Materials Project in space group Cm, lies 12 meV per atom below the crystal."], "on_the_method": {"known_error": "This sort of defect wasn't checked systematically, but donors' levels deeper than 0.1 eV were 0.4 eV from measured ones on average, and anion vacancies' 0.6 eV; formation energies were 0.5 eV off for Schottky and Frenkel pairs, nearly all in halides, and a like calculation of neutral oxygen vacancies was 0.8 eV off."}}, "run_times": {"this_property": ["Our DFT code, r²SCAN single point (12 atoms, 80 k-points): 8 s on 4 vCPUs (AMD EPYC).", "Our DFT code, HSE06 single point with band energies (12 atoms, 36 k-points, bands at 1 k-point): 21 s on 16 vCPUs (AMD EPYC).", "Our DFT code, r²SCAN single point with band energies (12 atoms, 135 k-points, bands at 4 k-points): 12 s on 4 vCPUs (AMD EPYC).", "Our DFT code, r²SCAN DFPT Γ-point phonons, permittivity and Born charges with their ground state (12 atoms, 80 k-points, further k-points of its own for the field's response): 26 s on 16 vCPUs (AMD EPYC).", "pydefect, finite-size charge corrections, 16 runs: 2 to 3 s each on 4 vCPUs (AMD EPYC), summing to 38 s.", "Its runs, timed or not, include those on the perfect crystal, and any on an element, but not those behind its hull of competing phases."]}}